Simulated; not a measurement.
{"stack_from_the_bottom_up": "W(110) | about 10 Å of melt-quenched W2B | W(110)", "subject": "The electrical resistance and the adhesion of a thin melt-quenched film between two conductors, as at the floor of a via in a chip's wiring.", "series": ["Conductors on both sides of about 10 Å of melt-quenched W2B (what changes is the conductor)", "Liners between two crystals of W(110) (what changes is the liner, which is one sheet, a film of about 1 nm, or a few such films)"], "method": {"structure": "Plane-wave PAW r²SCAN in our DFT code, at 0 K, with a smooth cutoff centred on 450 eV and no spin–orbit coupling. The slab has 186 atoms and 85 Å², with vacuum beyond it and a dipole correction. Its crystals share one plane lattice, at which each bulk was relaxed along the normal. Each lead's outer planes keep that bulk's spacing, and the upper ones move as one block. The rest was relaxed with 10 k-points in the plane and 0.2 eV of Gaussian smearing, without spin.", "search": "The film's atoms were placed at random and heated to 4750 K between frozen leads, at a chosen density, on the learned potential PET-MAD-XS. It was cooled at once or within up to 7 ps (with every mass set to 40 u), and then briefly warmed to 700 K with the leads and its thickness free. Of 45 such quenches, PET-MAD picked the lowest that kept both leads whole and were nowhere much ordered, or else the least ordered. r²SCAN relaxed 3, which can order one further, and its lowest is given. So they're small samples of a very fast quench, chosen against order, and neither the film's lowest form nor a deposited film.", "resistance": "Landauer transmission at zero bias between two semi-infinite perfect crystals, from plane-wave PAW DFT in our DFT code, in r²SCAN, PBEsol, LAK (the meta-GGA of Lebeda, Aschebrock and Kümmel) and PBEsol+SOC (with spin–orbit coupling), all on one structure. The junction's potential comes from a slab of 306 atoms, with about 15 Å or more of each crystal, k-points that span 38 Å or more, a Gaussian smearing of 0.1 eV and no search for lower electronic states. Each crystal's potential comes from a bulk run of its own. The plane waves fade out smoothly around 330 eV in r²SCAN, 330 eV in PBEsol, 570 eV in LAK and 330 eV in PBEsol+SOC. The conductance per area, G, is averaged over the electrons' energies at 300 K, with the atoms at rest, and is summed over 62 inequivalent k-points in r²SCAN, on a fixed mesh of 12×10. With G₁ and G₂ the perfect crystals' ballistic conductances, the specific resistance is 1/G − (1/G₁ + 1/G₂)/2, a formula that takes the arriving electrons' directions to be randomised. 1 fΩ m² is 10⁻¹⁵ Ω m².", "adhesion": "The stack is parted at the weakest rigid cut that was found, which may run through the film, along one of its faces or just inside a lead. The rigid work of separation leaves each half's atoms as they were. The potentials ranked 60 partings, and r²SCAN their best 2. The relaxed work is the same cut's, and is lowered by any energy that the quenched film frees by rearranging, so that cut or another may relax to much less. The whole film is also parted rigidly from each lead, which strips off any of its light atoms that have bonded to that lead, and can leave one with no neighbour. Each half keeps the stack's plane lattice, and for the relaxed work was shaken and relaxed by r²SCAN, with no search for reconstructions. The energies are single points with 20 k-points and 0.15 eV of smearing, extrapolated to none, each with a search for lower electronic states, which tries other magnetic orders in r²SCAN only. PBEsol and RPBE use r²SCAN's structures, scaled evenly to their own mean volume of the two leads."}, "checks_and_errors": {"resistance": "This method missed its lab check. On sharp joins of 27 pairs of elemental metals, the main method differed from the resistances measured in cold, mostly sputtered multilayers by a factor of 1.8 on average, with 16 too high, and several off by over threefold. A magnet counted by a quarter of the sum of its two spins' resistances. Without the 4 pairs that mix most in those samples the mean factor was 1.6. Where two pairs' measurements differ by over 75%, it ordered them rightly 83% of the time. Through a layer of h-BN it was many orders of magnitude under the one measurement, whose transferred sheet may not have been in clean contact. We found no usable measurement for a conducting liner, a residue or a compound's join. As a second code, SIESTA with TBtrans repeated 88 of our smaller junctions in PBEsol, on the same structures and by the same formula. Of those, 53 had a liner or residue, and 81 were drawn at random. It gave no result on 2 more. It hadn't finished 2 more. Our DFT code's whole resistance differed from SIESTA's by a median 1.9%, and by at most 17%.", "adhesion": "Works of adhesion missed our lab check, on 12 similar pairs, nearly all with Cu. Clean cells at 0 K differed from the measurements, most of which were made hot, by 99% of their size on average (10 too high).", "our_tests_of_these_stacks": "In 12 stacks without a quenched film, longer leads with refined k-points moved the resistance by under 4%, but by 9% through graphene, and in eight denser k-points moved the work by under 1%. The other samples show how much the arrangement matters. No wider repeat or slower quench was tried.", "limits": "Each sample is one small periodic patch, whose atoms are at rest. Semilocal functionals can make an oxide or a nitride conduct too well."}, "layers_in_r²SCAN": {"lower W": {"crystal": "bcc", "surface_cells": 12, "principal_strains_in_the_plane_percent": [0.0, 0.0], "strain_along_the_normal_percent": 0.0}, "W2B": {"atoms": {"W": 44, "B": 22}, "atoms_per_nm2": 77.5, "range_of_their_heights_A": 9.3}, "upper W": {"crystal": "bcc", "surface_cells": 12, "principal_strains_in_the_plane_percent": [0.0, 0.0], "strain_along_the_normal_percent": 0.0, "least_angle_between_its_closest_rows_and_those_of_the_crystal_below_deg": 0}}, "resistance": {"by_method": {"r²SCAN": {"specific_resistance_fOhm_m2": 3.05, "conductance_per_fOhm_m2": 0.2325, "perfect_crystal's_ballistic_conductance_per_fOhm_m2": 0.801, "percent_of_channels_reflected": 71.0, "change_in_the_resistance_on_every_other_k_point_percent": -2.5}, "PBEsol": {"specific_resistance_fOhm_m2": 2.81, "conductance_per_fOhm_m2": 0.2539, "perfect_crystal's_ballistic_conductance_per_fOhm_m2": 0.89, "percent_of_channels_reflected": 71.5, "change_in_the_resistance_on_every_other_k_point_percent": -1.9}, "LAK": {"specific_resistance_fOhm_m2": 3.32, "conductance_per_fOhm_m2": 0.2108, "perfect_crystal's_ballistic_conductance_per_fOhm_m2": 0.7, "percent_of_channels_reflected": 69.9, "change_in_the_resistance_on_every_other_k_point_percent": -3.0}, "PBEsol+SOC": {"specific_resistance_fOhm_m2": 3.17, "conductance_per_fOhm_m2": 0.2214, "perfect_crystal's_ballistic_conductance_per_fOhm_m2": 0.743, "percent_of_channels_reflected": 70.2, "change_in_the_resistance_on_every_other_k_point_percent": -1.7}}, "range_across_methods_as_percent_of_their_mean": 16.2, "what_it_adds_to_a_via_of_10_by_10_nm_in_r²SCAN_ohm": 30.5}, "adhesion": {"the weakest cut": {"rigid_work_of_separation_J_m2": {"r²SCAN": 6.28, "PBEsol": 6.52, "RPBE": 5.56}, "relaxed_work_of_separation_J_m2": {"r²SCAN": 5.45, "PBEsol": 5.77, "RPBE": 4.8}, "where": "The cut leaves 1 B of the film below it and 44 W + 21 B above.", "work_functions_of_the_relaxed_faces_in_r²SCAN_eV": {"lower half": 5.0, "upper half": 4.65}}, "lower W | W2B": {"rigid_work_of_parting_the_whole_film_from_that_lead_J_m2": {"r²SCAN": 6.29, "PBEsol": 6.52, "RPBE": 5.57}}, "W2B | upper W": {"rigid_work_of_parting_the_whole_film_from_that_lead_J_m2": {"r²SCAN": 6.86, "PBEsol": 7.04, "RPBE": 6.05}}}, "other_samples": [{"r²SCAN_energy_over_the_given_form_J_m2": 0.172, "r²SCAN_specific_resistance_fOhm_m2": 3.03, "r²SCAN_rigid_work_of_separation_J_m2": 6.46, "r²SCAN_relaxed_work_of_separation_J_m2": 4.91, "notes": ["The film is disordered, apart from any layering.", "The cut leaves 11 W + 4 B of the film below it and 33 W + 18 B above.", "As the halves relaxed, 6 of the film's 66 atoms moved by over 0.5 Å, and the furthest went 1.4 Å."]}, {"r²SCAN_energy_over_the_given_form_J_m2": 0.351, "r²SCAN_specific_resistance_fOhm_m2": 3.02, "r²SCAN_rigid_work_of_separation_J_m2": 6.48, "r²SCAN_relaxed_work_of_separation_J_m2": 5.52, "notes": ["The film is disordered, apart from any layering.", "The cut parts the whole film cleanly from the lower lead.", "As the halves relaxed, 5 of the film's 66 atoms moved by over 0.5 Å, and the furthest went 0.7 Å."]}], "with_copper_for_comparison": {"Cu(111) | about 10 Å of melt-quenched W2B | Cu(111)": {"specific_resistance_fOhm_m2": {"r²SCAN": 2.28, "PBEsol": 2.19, "LAK": 2.39}, "rigid_work_of_separation_J_m2": {"r²SCAN": 3.09, "PBEsol": 3.24, "RPBE": 2.19}, "notes": ["The cut leaves the film whole, and tears 28 Cu from the lower lead (whose planes have 14)."]}}, "bonds_and_charges_in_r²SCAN": {"W2B": {"its_atoms": {"B": {"atoms": 22, "mean_bader_charge_e": -1.0}, "W": {"atoms": 44, "mean_bader_charge_e": 0.41}}, "their_neighbours": {"B-B": {"shortest_A": 1.65, "within_2.02_A": {"for_each_atom": 0.6, "mean_A": 1.76}}, "B-W": {"shortest_A": 2.13, "within_2.75_A": {"for_each_atom": 6.9, "mean_A": 2.33}}, "W-B": {"shortest_A": 2.13, "within_2.75_A": {"for_each_atom": 2.8, "mean_A": 2.32}}, "W-W": {"shortest_A": 2.54, "within_3.48_A": {"for_each_atom": 11.0, "mean_A": 2.93}}}, "the_leads'_atoms_that_it_touches_beyond_that_range": {"W": {"atoms": 24, "mean_bader_charge_e": 0.16}}}, "the leads' deeper relaxed planes": {"lower W": {"W": {"atoms": 24, "mean_bader_charge_e": 0.01}}, "upper W": {"W": {"atoms": 24, "mean_bader_charge_e": 0.01}}}, "net_bader_charge_e_per_nm2": {"lower W": 2.7, "W2B": -4.7, "upper W": 2.0}}, "notes": ["The film is disordered, apart from any layering: in its most ordered slice of 16 heavy atoms, the strongest Bragg peak off the normal has 0.80 of a lattice's amplitude, against 0.71 for random places.", "Of its 22 B atoms, the lower lead bonds to 6 and the upper to 4. So its formula is only what was put in, and its own metal has less B to itself than in bulk W2B.", "As the halves relaxed, 2 of the film's 66 atoms moved by over 0.5 Å, and the furthest went 0.7 Å.", "r²SCAN found moments of up to 0.2 μB in the rigid upper half, counting the slab's far faces. The other methods' single points lost them, so those moments may be an artefact of r²SCAN."], "structure": {"about": "The relaxed slab. Its first 24 atoms and its next 24 are perfect crystal, which the lower and the upper lead continue.", "cell_A": [[8.9632, 0.0, 0.0], [-4.4816, 9.507, 0.0], [0.0, 0.0, 44.0]], "atoms_A": [["W", 4.482, 3.169, 8.741], ["W", 6.722, 1.584, 8.741], ["W", 0.0, 0.0, 8.741], ["W", -2.241, 7.922, 8.741], ["W", 0.0, 6.338, 8.741], ["W", 2.241, 4.753, 8.741], ["W", 2.241, 1.584, 8.741], ["W", 4.482, 0.0, 8.741], ["W", 2.241, 7.922, 8.741], ["W", 4.482, 6.338, 8.741], ["W", -2.241, 4.753, 8.741], ["W", 0.0, 3.169, 8.741], ["W", 4.482, 1.584, 6.5], ["W", 6.722, 0.0, 6.5], ["W", 4.482, 7.922, 6.5], ["W", -2.241, 6.338, 6.5], ["W", 0.0, 4.753, 6.5], ["W", 2.241, 3.169, 6.5], ["W", 2.241, 0.0, 6.5], ["W", 0.0, 7.922, 6.5], ["W", 2.241, 6.338, 6.5], ["W", 4.482, 4.753, 6.5], ["W", 6.722, 3.169, 6.5], ["W", 0.0, 1.584, 6.5], ["W", 5.973, 3.208, 34.29], ["W", -0.749, 1.624, 34.29], ["W", 1.491, 0.039, 34.29], ["W", -0.749, 7.962, 34.29], ["W", 1.491, 6.377, 34.29], ["W", 3.732, 4.793, 34.29], ["W", 3.732, 1.624, 34.29], ["W", 5.973, 0.039, 34.29], ["W", 3.732, 7.962, 34.29], ["W", -2.99, 6.377, 34.29], ["W", -0.749, 4.793, 34.29], ["W", 1.491, 3.208, 34.29], ["W", 5.973, 4.793, 36.531], ["W", -0.749, 3.208, 36.531], ["W", 1.491, 1.624, 36.531], ["W", 3.732, 0.039, 36.531], ["W", 1.491, 7.962, 36.531], ["W", 3.732, 6.377, 36.531], ["W", 3.732, 3.208, 36.531], ["W", 5.973, 1.624, 36.531], ["W", 8.214, 0.039, 36.531], ["W", -2.99, 7.962, 36.531], ["W", -0.749, 6.377, 36.531], ["W", 1.491, 4.793, 36.531], ["W", 4.497, 7.965, 15.374], ["W", -2.332, 6.296, 15.504], ["W", -0.052, 4.787, 15.61], ["W", 2.284, 3.143, 15.423], ["W", 4.426, 1.573, 15.427], ["W", 6.678, 0.012, 15.687], ["W", 2.244, 6.461, 15.394], ["W", 4.51, 4.712, 15.419], ["W", 6.68, 3.067, 15.549], ["W", 0.115, 1.584, 15.473], ["W", -2.192, 9.45, 15.419], ["W", -0.005, 7.923, 15.424], ["W", 4.472, 6.334, 13.194], ["W", -2.233, 4.753, 13.255], ["W", -0.011, 3.182, 13.255], ["W", 2.251, 1.582, 13.183], ["W", 4.501, -0.003, 13.209], ["W", 2.238, 7.952, 13.205], ["W", 2.228, 4.754, 13.226], ["W", 4.495, 3.163, 13.2], ["W", 6.733, 1.582, 13.268], ["W", -0.01, 0.015, 13.211], ["W", -2.239, 7.908, 13.201], ["W", -0.012, 6.329, 13.236], ["W", 4.482, 4.75, 10.99], ["W", 6.729, 3.165, 10.992], ["W", -0.006, 1.59, 10.987], ["W", 2.242, 0.0, 10.984], ["W", -0.001, 7.917, 10.985], ["W", 2.234, 6.338, 10.984], ["W", 2.239, 3.169, 10.985], ["W", 4.492, 1.584, 10.978], ["W", 6.723, 0.002, 10.987], ["W", 4.484, 7.924, 10.979], ["W", -2.24, 6.329, 10.989], ["W", 0.0, 4.75, 10.999], ["W", 1.487, 7.97, 27.592], ["W", 3.644, 6.362, 27.615], ["W", 5.911, 4.822, 27.537], ["W", -0.773, 3.221, 27.514], ["W", 1.489, 1.575, 27.512], ["W", 3.847, 0.068, 27.668], ["W", -0.693, 6.342, 27.591], ["W", 1.509, 4.764, 27.624], ["W", 3.74, 3.213, 27.541], ["W", 5.99, 1.685, 27.524], ["W", 8.176, 0.026, 27.566], ["W", -2.995, 7.935, 27.475], ["W", 5.988, 0.047, 29.821], ["W", 3.737, 7.97, 29.809], ["W", -2.994, 6.378, 29.797], ["W", -0.763, 4.781, 29.808], ["W", 1.485, 3.195, 29.811], ["W", 3.733, 1.641, 29.813], ["W", -0.757, 7.959, 29.82], ["W", 1.487, 6.377, 29.834], ["W", 3.73, 4.787, 29.818], ["W", 5.973, 3.21, 29.8], ["W", -0.746, 1.625, 29.778], ["W", 1.492, 0.033, 29.791], ["W", 5.977, 1.627, 32.04], ["W", 8.219, 0.041, 32.043], ["W", -2.99, 7.962, 32.041], ["W", -0.756, 6.372, 32.048], ["W", 1.487, 4.79, 32.048], ["W", 3.732, 3.207, 32.046], ["W", 3.731, 0.04, 32.049], ["W", 1.49, 7.964, 32.043], ["W", 3.734, 6.377, 32.045], ["W", 5.971, 4.794, 32.044], ["W", -0.752, 3.204, 32.041], ["W", 1.489, 1.621, 32.039], ["B", 4.7, 5.066, 21.126], ["W", 0.302, 8.881, 20.413], ["B", -0.13, 4.673, 25.916], ["W", 3.684, 1.729, 25.265], ["B", 2.177, 6.136, 19.167], ["W", 5.988, 1.821, 19.821], ["B", 5.037, 8.1, 19.521], ["W", 0.801, 7.458, 18.073], ["B", 0.939, 6.047, 23.154], ["B", 5.411, 0.942, 21.947], ["B", 0.652, 3.269, 17.049], ["W", 7.984, 1.587, 17.807], ["W", 0.47, 3.221, 21.094], ["W", -3.081, 8.331, 24.513], ["W", -0.424, 4.325, 23.509], ["B", -2.837, 8.895, 22.456], ["W", 3.817, 9.118, 22.946], ["W", 0.72, 6.037, 21.02], ["W", 6.024, 3.16, 25.137], ["W", 1.301, 6.243, 25.269], ["B", 6.19, 0.084, 18.214], ["W", 3.375, 8.099, 17.89], ["W", 1.279, 8.256, 22.964], ["W", 2.817, 4.316, 20.168], ["B", 5.133, 6.548, 25.924], ["W", -3.204, 9.254, 17.83], ["W", 0.136, 4.754, 18.748], ["B", 5.836, 1.601, 17.288], ["W", -0.713, 1.573, 25.263], ["W", 3.592, 0.282, 23.032], ["W", 4.26, 3.11, 17.82], ["W", -1.244, 7.089, 22.633], ["W", 1.465, 3.267, 25.373], ["B", 6.789, 0.173, 21.334], ["B", 3.697, 1.954, 19.875], ["W", -0.308, 0.667, 20.28], ["W", 4.584, 2.979, 22.009], ["W", -1.984, 4.667, 20.838], ["B", 2.546, 2.266, 21.197], ["W", 7.267, 2.129, 22.559], ["B", -1.486, 7.87, 17.158], ["W", 2.423, 4.908, 17.412], ["W", 1.204, 1.549, 23.05], ["W", 3.943, 0.368, 17.943], ["B", 1.439, 1.047, 25.218], ["W", -1.704, 7.108, 19.306], ["W", 2.882, 7.686, 20.533], ["W", 3.217, 6.403, 22.925], ["W", 2.281, 4.041, 22.966], ["W", 6.669, 4.212, 17.964], ["B", 5.097, 3.848, 19.852], ["W", 5.356, 7.171, 21.466], ["W", 2.271, 0.07, 20.475], ["W", 3.816, 4.829, 25.256], ["W", -0.57, 8.163, 25.364], ["B", -2.165, 9.495, 26.125], ["B", -1.058, 2.957, 19.564], ["W", 1.737, 2.268, 18.688], ["B", 5.34, 1.587, 23.627], ["W", 3.466, 7.876, 25.333], ["W", 4.753, 5.889, 18.984], ["W", -1.893, 5.842, 25.266], ["B", 4.173, 6.342, 16.828], ["W", 5.717, 5.073, 23.179], ["B", -0.966, 6.168, 17.284], ["W", 5.995, 0.149, 25.287]]}, "run_times": ["r²SCAN relaxation of a bulk crystal, in our DFT code (1 atoms): 5 s on 8 vCPUs (AMD EPYC).", "r²SCAN relaxation of the bulk crystals on their common plane lattice, in our DFT code (1 atoms): 10 s on 16 vCPUs (AMD EPYC).", "melting and quenching of the film with the learned potentials PET-MAD-XS and PET-MAD (186 atoms): 1,606 s on 16 vCPUs (AMD EPYC).", "r²SCAN relaxation of the stack, in our DFT code, 3 runs (186 atoms): 46 to 59 s each on one H200.", "r²SCAN single point, in our DFT code, 29 runs (60 to 186 atoms): 37 to 106 s each on one H200.", "search for the weakest rigid cut with the learned potentials PET-MAD-XS and PET-MAD, 3 runs (186 atoms): 129 to 173 s each on 16 vCPUs (AMD EPYC, Intel Xeon).", "r²SCAN relaxation of one of the parted halves, in our DFT code, 6 runs (60 to 126 atoms): 11 to 28 s each on one H200.", "PBEsol relaxation of a bulk crystal, in our DFT code (1 atoms): 4 s on 8 vCPUs (AMD EPYC).", "PBEsol single point, in our DFT code, 9 runs (60 to 186 atoms): 18 to 57 s each on one H200.", "RPBE relaxation of a bulk crystal, in our DFT code (1 atoms): 5 s on 8 vCPUs (AMD EPYC).", "RPBE single point, in our DFT code, 9 runs (60 to 186 atoms): 18 to 54 s each on one H200.", "r²SCAN transmission in our DFT code, 3 runs (306 atoms): 145 to 160 s each on one H200.", "PBEsol transmission in our DFT code (306 atoms): 169 s on one H200.", "LAK transmission in our DFT code (306 atoms): 188 s on one H200.", "PBEsol+SOC transmission in our DFT code (306 atoms): 810 s on one H200."]}